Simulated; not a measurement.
{"formula": "Zn2In3Ga4", "space_group": "C2/m", "property": "plasma frequency and Fermi velocity", "method": {"name": "r²SCAN", "program": "The DFT code and BoltzTraP2 26.3.1", "known_error": "In our tests on 28 metals, its plasma frequencies missed the measured ones by 13% in the median and were mostly too high, most of all in the magnets Fe and FeSn, at 1.7 and 2.6 times the measured."}, "notes": ["BoltzTraP2 interpolated the bands from 2378 irreducible k-points. The sums over the Fermi surface are at 300 K, without spin–orbit coupling. The plasma frequency is Drude's, unscreened. All electrons are taken to have one mean free path λ, which isn't calculated. Correlations that make electrons heavier are left out."], "structure": {"cell": {"a": 11.468, "b": 4.102, "c": 8.413, "beta": 110.43}, "sites": [["Zn", "4i", 0.3995, 0, 0.7388], ["In", "2a", 0, 0, 0], ["In", "4i", 0.3096, 0, 0.3798], ["Ga", "4i", 0.0104, 0, 0.66], ["Ga", "4i", 0.2462, 0, 0.9012]], "relaxed_in": "r²SCAN", "starting_structure": "a calculated one from the Alexandria database"}, "values": {"plasma_frequency_eV": 7.51, "rms_fermi_velocity_1e5_m_per_s": 11.0, "resistivity_times_mean_free_path_1e-16_ohm_m2": 10.0, "lowest_plasma_frequency_eV": 6.84, "highest_plasma_frequency_eV": 8.08, "resistivity_times_mean_free_path_along_best_axis_1e-16_ohm_m2": 8.68, "resistivity_times_mean_free_path_along_worst_axis_1e-16_ohm_m2": 12.1}, "ground_state": {"method": "r²SCAN", "program": "dft", "energy_above_hull_meV_per_atom": 83, "magnetic_order": "none"}, "notes_on_the_results": {"notes": ["The plasma frequency is 8.08 eV along [10−1], 7.56 along b and 6.84 at 19° from [101], with a root mean square of 7.51. On their own k-mesh, these sums have 0.37 states per eV and atom at the Fermi level.", "The resistivity times λ is 8.68 × 10⁻¹⁶ Ω m² at 2° from [10−1], 9.85 along b and 12.1 at 21° from [101], with a harmonic mean of 10.0."]}, "run_times": {"this_property": ["r²SCAN single point with band energies, 8 runs (9 atoms, 240 k-points): from 11 s (bands at 134 k-points) to 30 s (bands at 1,189 k-points) on 16 vCPUs (AMD EPYC), summing to 2.9 min.", "BoltzTraP2, band interpolation and Boltzmann transport, 4 runs (9 atoms, 8 bands): from 11 s (853 irreducible k-points) to 29 s (2,378 irreducible k-points) on 4 vCPUs (AMD EPYC), summing to 70 s.", "Together these used 50 vCPU-minutes."]}}